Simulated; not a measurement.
{"formula": "Ta2O5", "space_group": "Pbam", "property": "surface energy and band edges", "of": {"face": "(1 0 0)", "termination": "O, with Ta at 0.65 Å beneath it as cut"}, "method": {"name": "r²SCAN on a slab, with HSE06 for the band edges that are marked so", "program": "dft", "known_error": "In our tests on ten faces, ionisation energies were on average 0.4 eV off in HSE06 and 0.8 in r²SCAN, and up to 1.1 and 1.7 too low (MgO), and seven faces' affinities 0.3 and 0.4 eV off on average, and up to 0.9 and 1.2; the surface energy is untested."}, "notes": ["The band edges are the crystal's own, and leave out the face's states in the gap.", "The cut isn't flat, but goes round some atoms.", "The cut breaks 4.6 Ta–O (2.05 Å) bonds per nm², for the two new faces together.", "The slab is bare and stoichiometric. A learned potential (PET-OMat) chose its cut and starting positions, from which r²SCAN relaxed it, with its middle held. A reconstruction may have been missed.", "The values leave out spin–orbit coupling.", "The remaining notes are on the crystal's structure and ground state.", "In a wide-gap oxide of Ti, V, Nb, Ta, Mo or W, the gap in r²SCAN is typically 0 to 15% below the measured edge of absorption, by our tests."], "caution": "Some of these results are doubtful; see the notes after them.", "structure": {"cell": {"a": 5.603, "b": 12.125, "c": 3.563}, "sites": [["Ta", "4g", 0.1471, 0.1424, 0], ["O", "2a", 0, 0, 0], ["O", "4g", -0.1177, 0.2281, 0], ["O", "4h", 0.2364, 0.618, 0.5]], "relaxed_in": "r²SCAN", "starting_structure": "a calculated one from the Materials Project", "slab": {"atoms": 42, "thickness_A": 16.8, "surface_cell": {"a": 3.56, "b": 12.12, "gamma": 90.0}}}, "values": {"surface_energy_J_per_m2": 0.33, "ionisation_energy_eV": 7.3, "electron_affinity_eV": 3.74, "ionisation_energy_hse06_eV": 8.04, "electron_affinity_hse06_eV": 3.45, "gap_at_face_eV": 3.44, "filled_surface_states_above_valence_top_eV": 0.12, "tensile_surface_stress_averaged_over_directions_N_per_m": -1.1, "outer_atoms_move_out_from_slab_middle_A": {"O": -0.98}}, "measured": ["Measured on Ta2O5 (phase not stated): electron affinity 3.2 eV.", "Measured on Ta2O5 (phase not stated): electron affinity 3.3 eV."], "ground_state": {"method": "r²SCAN", "program": "dft", "energy_above_hull_meV_per_atom": 114, "magnetic_order": "none"}, "notes_on_the_results": {"notes": ["Relaxing moves O atoms by up to 2.2 Å, so the values are of a face that has rearranged, and may no longer end as it was cut.", "The surface energy isn't converged with thickness: a thinner slab gives 0.22 J/m².", "The surface stress isn't converged with thickness: a thinner slab gives -2.7 N/m.", "The remaining notes are on the crystal's structure and ground state.", "The crystal's relaxation moved far from the starting structure.", "The crystal lies 114 meV per atom above another structure of this formula, one built by analogy with a form of Nb₂O₅, in space group C2/c.", "Another structure of this formula, one from the Materials Project in space group C2/m, lies 101 meV per atom below the crystal."]}, "run_times": {"this_property": ["The learned potential PET-OMat, first guess at the structure, which DFT may not use (14 atoms): 5 s on 4 vCPUs (AMD EPYC).", "The learned potential PET-OMat, screening and relaxations of candidate slabs, 3 runs (at most 128 atoms): from 74 s (1 face) to 13 min (13 faces) on 16 vCPUs (AMD EPYC), summing to 17 min.", "r²SCAN relaxation in a fixed cell, 6 runs (cell with vacuum): from 37 s (56 atoms, 6 k-points, 8 steps) to 3.5 min (56 atoms, 10 k-points, 17 steps) on 16 vCPUs (Intel Xeon), summing to 8.1 min.", "r²SCAN single point, 5 runs (cell with vacuum): from 26 s (56 atoms, 8 k-points) to 72 s (84 atoms, 8 k-points) on 16 vCPUs (Intel Xeon), summing to 3.5 min.", "r²SCAN single point, 7 runs: from 15 s (14 atoms, 64 k-points) to 52 s (28 atoms, 12 k-points, cell with vacuum) on 4 vCPUs (Intel Xeon), summing to 3.2 min.", "r²SCAN single point with band energies, 3 runs (cell with vacuum): from 50 s (56 atoms, 12 k-points, bands at 23 k-points) to 97 s (84 atoms, 8 k-points, bands at 18 k-points) on 16 vCPUs (Intel Xeon), summing to 3.9 min.", "r²SCAN single point with band energies, 2 runs (14 atoms, bands at 1 k-point): 9 s (30 k-points) and 14 s (24 k-points) on 4 vCPUs (Intel Xeon).", "HSE06 single point with band energies (14 atoms, 24 k-points, bands at 1 k-point): 11 s on 16 vCPUs (Intel Xeon).", "HSE06 single point, 3 runs (cell with vacuum): from 47 s (28 atoms, 4 k-points) to 2.3 min (56 atoms, 3 k-points) on 16 vCPUs (Intel Xeon), summing to 4.2 min.", "Together these used 10 vCPU-hours.", "These runs were for 3 cuts of its faces together."]}}